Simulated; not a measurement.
{"formula": "NiCu2P", "space_group": "R3m", "property": "Bader charges", "method": {"name": "r²SCAN, with Bader's analysis of the density", "program": "our DFT code", "known_error": "In our tests on over 100 crystals, our DFT code's and VASP's mean charges of an element differed by 0.01 e in the median, and by about 0.3 e at most, in perchlorates, where our DFT code's match a calculation with all the electrons."}, "notes": ["A Bader charge is not an oxidation state: in a salt it's usually smaller, and in an alloy it also counts how the atoms share the space.", "Our own script averages the atoms' charges, and gives any maximum of the density on a bond between two like atoms of a non-metal or metalloid to those atoms.", "Electrons between the atoms, as in an electride, count as an atom's unless the density has a maximum there."], "values": {"mean_charges_e": {"Ni": -0.01, "Cu": 0.26, "P": -0.51}, "mean_basin_volumes_Å3": {"Ni": 11.0, "Cu": 11.3, "P": 14.6}}, "structure": {"cell": {"a": 3.795, "c": 11.585}, "sites": [["Ni", "3a", 0, 0, 0], ["Cu", "3a", 0, 0, 0.2197], ["Cu", "3a", 0, 0, 0.4465], ["P", "3a", 0, 0, 0.6518]], "relaxed_in": "r²SCAN", "starting_structure": "a calculated one from the Alexandria database"}, "ground_state": {"method": "r²SCAN", "program": "our DFT code", "energy_above_hull_meV_per_atom": 106, "magnetic_order": "none"}, "run_times": {"this_property": ["Our DFT code, r²SCAN single point with Bader charges (4 atoms, 5,488 k-points): 79 s on 4 vCPUs (Intel Xeon)."]}}